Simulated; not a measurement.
{"formula": "HfMn2Ge2", "space_group": "I4/mmm", "property": "orbital make-up of the electronic states", "method": {"name": "r²SCAN, with Löwdin's projections of the states", "program": "our DFT code", "known_error": "In our tests on 61 crystals, our DFT code and VASP agreed within 0.05 eV on a centre and 1 point on a share nine times in ten, but another choice of orbitals often changes a share by 10 to 60% of itself, and typically moves a centre by 0.1 eV, or by 0.3 for an early metal's d and 0.7 for a metal's p."}, "notes": ["Our DFT code projects the states on free atoms' orbitals, made orthogonal by Löwdin's method, and our own script averages over energy, so counts and shares are approximate.", "A shell's centre is the mean energy of the middle 80% of its filled states, over all its element's atoms, and its marks are the means around their 10% and 90% points. Its count includes its share of the bonds, so a formally empty shell has one too.", "Energies are from the Fermi level, and states are counted down to −12 eV, or −17 for Hf 5d, Ge 4s and Ge 4p. A shell may have gaps between its marks, so its centre is a mean and needn't be a level. Weight in a distant band can pull a mark far out, and the centre too.", "Densities of states are of both spins, and are converged to about 5%, except beside narrow peaks and in dips. Those at the Fermi level are averaged over about 0.1 eV, so beside a steep edge they take in its tail.", "The rest of the states lies in shells that aren't named, such as most elements' outer s, or in no orbital, as between the atoms. Most metals' empty p shells aren't projected on, so their neighbours' counts and shares take in part of that weight.", "These states are calculated without spin–orbit coupling, which would split Hf 5d.", "The remaining notes are on the crystal's structure and ground state.", "r²SCAN can give a metal moments that are too large, or that the real one lacks, and can choose the wrong order."], "structure": {"cell": {"a": 3.753, "c": 10.94}, "sites": [["Hf", "2a", 0, 0, 0], ["Mn", "4d", 0, 0.5, 0.25], ["Ge", "4e", 0, 0, 0.3901]], "relaxed_in": "r²SCAN", "starting_structure": "a calculated one from the Open Quantum Materials Database"}, "values": {"filled_shells": {"Hf 5d": {"electrons_per_atom": 3.1, "centre_eV": -2.69, "lower_mark_eV": -7.8, "upper_mark_eV": -0.5}, "Mn 3d": {"electrons_per_atom": 5.9, "centre_eV": -2.28, "lower_mark_eV": -4.4, "upper_mark_eV": -0.8}, "Ge 4s": {"electrons_per_atom": 1.3, "centre_eV": -9.88, "lower_mark_eV": -11.9, "upper_mark_eV": -5.5}, "Ge 4p": {"electrons_per_atom": 3.1, "centre_eV": -4.04, "lower_mark_eV": -7.2, "upper_mark_eV": -1.6}}, "states_at_the_fermi_level_per_eV_per_atom": 0.46, "mean_states_per_eV_per_atom_in_ranges_from_the_fermi_level": {"−1.5 to 0 eV": 0.7, "−0.3 to 0 eV": 0.42, "0 to 0.3 eV": 0.51, "0 to 1.5 eV": 0.48}, "shares_at_the_fermi_level_percent": {"Mn 3d": 58, "Hf 5d": 25, "Ge 4p": 11, "Ge 4s": 1, "the rest": 6}, "states_at_the_fermi_level_per_eV_per_atom_of_its_element": {"Hf 5d": 0.57, "Mn 3d": 0.66, "Ge 4s": 0.007, "Ge 4p": 0.13}}, "ground_state": {"method": "r²SCAN", "program": "our DFT code", "energy_above_hull_meV_per_atom": 110, "magnetic_order": "ferromagnetic"}, "notes_on_the_results": {"notes": ["Within 1.5 eV of the Fermi level the density of states, per eV and atom and averaged over about 0.1 eV, is highest (1.13) at the lower end of that range. Within 1.5 eV of the Fermi level it is lowest (0.36) at +0.35 eV."]}, "run_times": {"this_property": ["Our DFT code, r²SCAN single point with density of states (5 atoms, 10×10×10 k-mesh, 19×19×19 k-mesh for the density of states, spin-polarised): 32 s on 16 vCPUs (AMD EPYC)."]}}